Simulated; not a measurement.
{"formula": "NiSn6Bi", "space_group": "C2/m", "property": "orbital make-up of the electronic states", "method": {"name": "r²SCAN, with Löwdin's projections of the states", "program": "our DFT code", "known_error": "In our tests on 61 crystals, our DFT code and VASP agreed within 0.05 eV on a centre and 1 point on a share nine times in ten, but another choice of orbitals often changes a share by 10 to 60% of itself, and typically moves a centre by 0.1 eV, or by 0.3 for an early metal's d and 0.7 for a metal's p."}, "notes": ["Our DFT code projects the states on free atoms' orbitals, made orthogonal by Löwdin's method, and our own script averages over energy, so counts and shares are approximate.", "A shell's centre is the mean energy of the middle 80% of its filled states, over all its element's atoms, and its marks are the means around their 10% and 90% points. Its count includes its share of the bonds, so a formally empty shell has one too.", "Energies are from the Fermi level, and states are counted down to −12 eV, or −17 for Sn 5s, Sn 5p, Bi 6s and Bi 6p. A shell may have gaps between its marks, so its centre is a mean and needn't be a level. Weight in a distant band can pull a mark far out, and the centre too.", "Densities of states are of both spins, and are converged to about 5%, except beside narrow peaks and in dips. Those at the Fermi level are averaged over about 0.1 eV, so beside a steep edge they take in its tail.", "The rest of the states lies in shells that aren't named, such as most elements' outer s, or in no orbital, as between the atoms. Most metals' empty p shells aren't projected on, so their neighbours' counts and shares take in part of that weight.", "These states are calculated without spin–orbit coupling, which would split Bi 6p and Sn 5p.", "The remaining notes are on the crystal's structure and ground state.", "r²SCAN puts grey tin, the reference for Sn, about 0.1 eV per atom too far below white tin, the metal (against the real difference in Mehl et al., arXiv:2010.07168). So a metal's formation energy can be about 0.1 eV too high for each Sn atom, as our fit to measured intermetallics also finds, with a wide scatter. That changes its energy above the hull only where elemental Sn is a competing phase."], "values": {"filled_shells": {"Ni 3d": {"electrons_per_atom": 8.9, "centre_eV": -2.33, "lower_mark_eV": -3.3, "upper_mark_eV": -1.4}, "Sn 5s": {"electrons_per_atom": 1.6, "centre_eV": -7.0, "lower_mark_eV": -9.8, "upper_mark_eV": -2.8}, "Sn 5p": {"electrons_per_atom": 2.4, "centre_eV": -2.91, "lower_mark_eV": -8.0, "upper_mark_eV": -0.6}, "Bi 6s": {"electrons_per_atom": 1.8, "centre_eV": -11.06, "lower_mark_eV": -12.0, "upper_mark_eV": -5.3}, "Bi 6p": {"electrons_per_atom": 3.2, "centre_eV": -3.0, "lower_mark_eV": -7.3, "upper_mark_eV": -0.9}}, "states_at_the_fermi_level_per_eV_per_atom": 0.42, "mean_states_per_eV_per_atom_in_ranges_from_the_fermi_level": {"−1.5 to 0 eV": 0.56, "−0.3 to 0 eV": 0.42, "0 to 0.3 eV": 0.45, "0 to 1.5 eV": 0.45}, "shares_at_the_fermi_level_percent": {"Sn 5p": 68, "Sn 5s": 11, "Ni 3d": 10, "Bi 6p": 6, "Bi 6s": 2, "the rest": 3}, "states_at_the_fermi_level_per_eV_per_atom_of_its_element": {"Ni 3d": 0.33, "Sn 5s": 0.063, "Sn 5p": 0.38, "Bi 6s": 0.053, "Bi 6p": 0.2}}, "structure": {"cell": {"a": 13.939, "b": 9.435, "c": 9.712, "beta": 133.53}, "sites": [["Ni", "4e", 0.25, 0.25, 0], ["Sn", "4i", 0.1004, 0, 0.2287], ["Sn", "4i", 0.2006, 0, 0.0419], ["Sn", "8j", 0.0346, 0.3429, 0.8849], ["Sn", "8j", 0.1409, 0.1566, 0.6773], ["Bi", "4f", 0.25, 0.25, 0.5]], "relaxed_in": "r²SCAN", "starting_structure": "a calculated one from the Alexandria database"}, "ground_state": {"method": "r²SCAN", "program": "our DFT code", "energy_above_hull_meV_per_atom": 142, "magnetic_order": "none"}, "notes_on_the_results": {"notes": ["Within 1.5 eV of the Fermi level the density of states, per eV and atom and averaged over about 0.1 eV, is highest (0.79) at the lower end of that range. Within 1.5 eV of the Fermi level it is lowest (0.40) at the upper end of that range."]}, "run_times": {"this_property": ["Our DFT code, r²SCAN single point with density of states (16 atoms, 6×6×6 k-mesh, 10×10×10 k-mesh for the density of states): 4.4 min on 16 vCPUs (Intel Xeon)."]}}